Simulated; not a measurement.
{"formula": "MoZn2Al", "space_group": "P4/mmm", "property": "relaxed structure and formation energy", "method": {"name": "r²SCAN", "program": "dft", "known_error": "On alloys and other crystals with few anions or none in our tests, it missed measured formation enthalpies by 0.05 eV per atom and volumes by 1.5% on average. Its competing phases and elements may have used any of our builds. Put on one zero, their energies agreed within 0.13 meV per atom in nine of ten, but about one magnetic run in fifty ended in another state."}, "notes": ["A learned potential took the relaxation's first steps, and DFT finished it. No distortion of lower symmetry was looked for, except any that an order of spins or orbitals brings, so the crystal may be unstable against one.", "The hull is built from a list of measured and predicted phases of these elements, in the same method. Most of those were relaxed by a learned potential and then loosely by DFT, which in a few left the potential's cell as it was.", "In our tests the cohesive energies of 22 transition metals missed by 0.4 eV per atom on average, and a compound carries its elements' errors in proportion.", "The states at the Fermi level are averaged over about 0.1 eV.", "The formation energy is relative to bcc Mo, hcp Zn and fcc Al.", "Our list of phases has no other structure of this formula, so none was compared."], "caution": "Some of these results are doubtful; see the notes after them.", "values": {"formation_energy_eV_per_atom": -0.118, "energy_above_hull_meV_per_atom": 75, "cohesive_energy_eV_per_atom": 3.16, "band_gap_eV": 0.0, "states_at_fermi_level_per_eV_per_atom": 0.49, "unenhanced_sommerfeld_coefficient_mJ_per_K2_per_mol_of_atoms": 1.15, "density_g_per_cm3": 7.39, "volume_Å3_per_atom": 14.25, "magnetic_order": "ferromagnetic", "kind_of_order_is_decided_in_this_method": false, "net_moment_μB_per_formula_unit": 0.46, "dimensions_of_bonding": 3, "is_polar": false, "nearest_neighbours_Å": {"Mo–Al": 2.66, "Zn–Zn": 2.66}, "neighbours": {"Mo": "4 Al at 2.66 Å and 8 Zn at 2.75 Å [cuboctahedron]", "Zn": "4 Zn at 2.66 Å, 4 Mo at 2.75 Å and 4 Al at 2.75 Å [cuboctahedron]", "Al": "4 Mo at 2.66 Å and 8 Zn at 2.75 Å [cuboctahedron]"}, "shortest_distances_of_other_pairs_Å": {"Mo–Mo": 3.76, "Al–Al": 3.76}, "lowest_mixture_of_other_formulas": [{"formula": "Mo2Zn11Al", "space_group": "Amm2", "share_of_atoms": 0.518, "formation_energy_eV_per_atom": -0.101, "structure_is_from": "our own calculations"}, {"formula": "MoZnAl2", "space_group": "I4/mmm", "share_of_atoms": 0.37, "formation_energy_eV_per_atom": -0.302, "structure_is_from": "Alexandria"}, {"formula": "Mo3Al", "space_group": "Pm-3n", "share_of_atoms": 0.111, "formation_energy_eV_per_atom": -0.257, "structure_is_from": "the Materials Project"}], "energy_above_that_mixture_meV_per_atom": 75}, "structure": {"cell": {"a": 3.764, "c": 4.023}, "sites": [["Mo", "1a", 0, 0, 0], ["Zn", "2e", 0, 0.5, 0.5], ["Al", "1c", 0.5, 0.5, 0]], "relaxed_in": "r²SCAN", "before_relaxation": {"source": "a calculated one from the Alexandria database", "space_group": "P4/mmm", "cell": {"a": 3.784, "c": 4.085}, "sites": [["Mo", "1a", 0, 0, 0], ["Zn", "2e", 0, 0.5, 0.5], ["Al", "1c", 0.5, 0.5, 0]]}}, "notes_on_the_results": {"notes": ["The magnetic order is undecided, since the lowest states are too close to rank with confidence. DFT often gives a metal weak moments that the real one lacks, so this one's may not be real."]}, "run_times": {"relaxation_and_ground_state": ["The learned potential PET-MAD, first guess at the structure, which DFT may not use (4 atoms): 9 s on 4 vCPUs (AMD EPYC).", "r²SCAN single point, 13 runs: from 4 s (4 atoms, 588 k-points, light settings) to 23 s (16 atoms, 196 k-points, spin-polarised, light settings) on 4 vCPUs (AMD EPYC), summing to 2.1 min.", "r²SCAN single point (8 atoms, 1,960 k-points, spin-polarised): 14 s on 16 vCPUs (AMD EPYC).", "r²SCAN relaxation, 2 runs (4 atoms, 640 k-points, spin-polarised, 4 steps): 10 to 12 s each on 4 vCPUs (AMD EPYC).", "r²SCAN relaxation, 3 runs (spin-polarised): from 19 s (4 atoms, 3,564 k-points, 5 steps) to 51 s (4 atoms, 3,920 k-points, 4 steps) on 16 vCPUs, summing to 96 s.", "r²SCAN single point with band energies (4 atoms, 3,920 k-points, bands at 342 k-points, spin-polarised): 10 s on 16 vCPUs (AMD EPYC).", "Together these used 43 vCPU-minutes."]}}